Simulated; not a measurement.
{"formula": "PdS2", "space_group": "P-3m1", "property": "Bader charges", "method": {"name": "r²SCAN+rVV10, with Bader's analysis of the density", "program": "our DFT code", "known_error": "In our tests on over 100 crystals, our DFT code's and VASP's mean charges of an element differed by 0.01 e in the median, and by about 0.3 e at most, in perchlorates, where our DFT code's match a calculation with all the electrons."}, "notes": ["A Bader charge is not an oxidation state: in a salt it's usually smaller, and in an alloy it also counts how the atoms share the space.", "Our own script averages the atoms' charges, and gives any maximum of the density on a bond between two like atoms of a non-metal or metalloid to those atoms.", "Electrons between the atoms, as in an electride, count as an atom's unless the density has a maximum there."], "caution": "The crystal's structure or ground state is in some doubt; see the notes after the results.", "values": {"mean_charges_e": {"Pd": 0.57, "S": -0.28}, "mean_basin_volumes_Å3": {"Pd": 14.1, "S": 19.3}}, "structure": {"cell": {"a": 3.557, "c": 4.804}, "sites": [["Pd", "1a", 0, 0, 0], ["S", "2d", "1/3", "2/3", 0.2564]], "relaxed_in": "r²SCAN+rVV10", "starting_structure": "a calculated one from the Open Quantum Materials Database"}, "ground_state": {"method": "r²SCAN+rVV10", "program": "our DFT code", "energy_above_hull_meV_per_atom": 93, "magnetic_order": "none"}, "notes_on_the_results": {"notes": ["The remaining notes are on the crystal's structure and ground state.", "The crystal lies 93 meV per atom above another structure of this formula, a measured one (COD 2310589) in space group Pbca."]}, "run_times": {"this_property": ["Our DFT code, r²SCAN+rVV10 single point with Bader charges (3 atoms, 4,500 k-points): 18 s on 4 vCPUs (Intel Xeon)."]}}